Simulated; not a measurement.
{"formula": "Ag4TiSe4", "space_group": "I-42m", "property": "effective masses", "method": {"name": "r²SCAN+rVV10 without spin–orbit coupling or phonons, as the bare bands' conductivity masses, averaged over each edge's carriers at 300 K", "program": "The DFT code and BoltzTraP2 26.3.1", "known_error": "In our tests against HSE06 with spin–orbit coupling, r²SCAN's mean masses were 8% off for the electrons of 12 semiconductors and 13% off for the holes of nine, which were mostly too light."}, "notes": ["A carrier's mass is the harmonic mean over directions.", "The distance to the next band is the least at one k-point, among the states within 0.1 eV of the edge.", "Values are capped at 50 mₑ. A heavier mass is only rough, and the interpolation's noise can make it far too light.", "Coordinates of k are in the reciprocal axes of the conventional cell.", "The remaining notes are on the crystal's structure and ground state.", "r²SCAN+rVV10 puts Cu's and Ag's filled d levels too high, so such a compound's gap is typically 0.6 to 1.1 eV too narrow, and can close."], "caution": "Some of these results are doubtful; see the notes after them.", "values": {"electron_mass_mₑ": 1.7, "electron_masses_by_direction_mₑ": {"in the ab plane": 1.3, "along c": 4.2}, "electron_density_of_states_mass_mₑ": 1.9, "effective_density_of_conduction_states_at_300_K_per_cm3": 6.4e+19, "conduction_bottom_at": "zone-boundary point k = (0, 0, 1)", "distance_to_the_next_conduction_band_eV": 0.27, "hole_mass_mₑ": 1.4, "hole_masses_by_direction_mₑ": {"in the ab plane": 0.95, "along c": "over 50"}, "hole_density_of_states_mass_mₑ": 3.7, "effective_density_of_valence_states_at_300_K_per_cm3": 1.8e+20, "valence_top_at": "zone-boundary point k = (0.5, 0.5, 0.5)", "distance_to_the_next_valence_band_eV": 0.1}, "structure": {"cell": {"a": 6.206, "c": 11.346}, "sites": [["Ag", "4c", 0, 0.5, 0], ["Ag", "4e", 0, 0, 0.2792], ["Ti", "2a", 0, 0, 0], ["Se", "8i", 0.226, 0.226, 0.1256]], "relaxed_in": "r²SCAN+rVV10", "starting_structure": "a calculated one, made by putting other elements into a structure from the Materials Project or the Crystallography Open Database and relaxing it with the learned potential PET-OMat"}, "ground_state": {"method": "r²SCAN+rVV10", "program": "dft", "energy_above_hull_meV_per_atom": 61, "magnetic_order": "none"}, "notes_on_the_results": {"notes": ["Holes, whose edge lies at the zone-boundary point k = (0.5, 0.5, 0.5): 0.95 mₑ in the ab plane and 84 along c, with a harmonic mean of 1.42. Their density-of-states mass, with all bands and valleys, is 3.67 mₑ. At the edge's own wavevector, the next band lies 0.34 eV lower. Among the states within 0.1 eV of the edge, that vertical distance falls to about 0.10 eV.", "HSE06 puts the conduction bottom at Γ, so the electrons' masses may differ from these."]}, "run_times": {"this_property": ["r²SCAN+rVV10 single point with band energies, 2 runs (9 atoms, 75 k-points): 11 s (bands at 1 k-point) and 15 s (bands at 30 k-points) on 4 vCPUs (AMD EPYC).", "r²SCAN+rVV10 single point with band energies, 4 runs (9 atoms, 75 k-points): from 19 s (bands at 188 k-points) to 33 s (bands at 320 k-points) on 16 vCPUs (AMD EPYC), summing to 95 s.", "BoltzTraP2, band interpolation and Boltzmann transport (9 atoms, 6 bands, 418 irreducible k-points): 6 s on 4 vCPUs (Intel Xeon).", "Together these used 27 vCPU-minutes."]}}